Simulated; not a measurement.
{"formula": "La3MoO6", "space_group": "R-3", "property": "orbital make-up of the electronic states", "method": {"name": "r²SCAN+U (U = 2.7 eV on Mo), with Löwdin's projections of the states", "program": "our DFT code", "known_error": "In our tests on eleven compounds of Cr to Ni, VASP's U, which acts on other orbitals than our DFT code's, gave the d states 1 to 9 points more of the valence edge, in one made the lowest empty state another band's, and moved the d states' centre up by up to 0.4 eV and the anion's p down by up to 0.6 in the five where those were compared, while another choice of orbitals often changes a share by 10 to 60% of itself."}, "notes": ["Our DFT code projects the states on free atoms' orbitals, made orthogonal by Löwdin's method, and our own script averages over energy, so counts and shares are approximate.", "A shell's centre is the mean energy of the middle 80% of its filled states, over all its element's atoms, and its marks are the means around their 10% and 90% points. Its count includes its share of the bonds, so a formally empty shell has one too.", "What a shell has below the lowest energy that is counted, as in the 2s bands of N, O and F, is left out, so its count can be short.", "Energies are from the valence-band top, and states are counted down to −12 eV. A shell may have gaps between its marks, so its centre is a mean and needn't be a level. Weight in a distant band can pull a mark far out, and the centre too.", "The U lowers the filled states of the shell that it acts on and raises the empty ones, so these figures depend on its size.", "The shares of the highest filled and the lowest empty state are means over any states that are degenerate with them. Those within 0.3 eV can differ, since a flatter band nearby can outweigh that state.", "The rest of the states lies in shells that aren't named, such as most elements' outer s, or in no orbital, as between the atoms. Most metals' empty p shells aren't projected on, so their neighbours' counts and shares take in part of that weight.", "The d shell of La is wide enough to take in part of the neighbours' states, so its weight in the filled states can be too high.", "The f shell of La is empty in the free atom, so its count is mixed in from other states, and its weight in the filled states depends much on the projection.", "r²SCAN puts the empty f levels of La too low, so their share of the lowest empty states can be too high.", "The remaining notes are on the crystal's structure and ground state.", "The gap in r²SCAN+U may be too narrow, but a U on Mo or W can also open a gap in a crystal that is really a metal.", "r²SCAN+U can choose the wrong magnetic order, or give one to a crystal that really has none."], "caution": "The crystal's structure or ground state is in some doubt; see the notes after the results.", "structure": {"cell": {"a": 10.1, "c": 11.221}, "sites": [["La", "18f", 0.0417, 0.2668, 0.2], ["Mo", "3a", 0, 0, 0], ["Mo", "3b", 0, 0, 0.5], ["O", "18f", 0.0279, 0.1851, 0.888], ["O", "18f", 0.0325, 0.2049, 0.405]], "relaxed_in": "r²SCAN+U (U = 2.7 eV on Mo)", "starting_structure": "a calculated one from the Alexandria database"}, "values": {"filled_shells": {"La 5d": {"electrons_per_atom": 1.2, "centre_eV": -3.44, "lower_mark_eV": -4.6, "upper_mark_eV": -2.0}, "La 4f": {"electrons_per_atom": 0.2, "centre_eV": -2.59, "lower_mark_eV": -4.0, "upper_mark_eV": -1.1}, "Mo 4d": {"electrons_per_atom": 4.0, "centre_eV": -2.53, "lower_mark_eV": -4.7, "upper_mark_eV": -0.2}, "O 2p": {"electrons_per_atom": 4.8, "centre_eV": -3.01, "lower_mark_eV": -4.3, "upper_mark_eV": -1.8}}, "shares_within_0.3_eV_of_the_valence_band_top_percent": {"Mo 4d": 53, "O 2p": 37, "La 5d": 5, "La 4f": 2, "the rest": 3}, "shares_within_0.3_eV_of_the_conduction_band_bottom_percent": {"La 5d": 44, "Mo 4d": 24, "La 4f": 19, "O 2p": 6, "the rest": 7}, "shares_of_the_highest_filled_state_percent": {"Mo 4d": 52, "O 2p": 40, "La 5d": 4, "La 4f": 2, "the rest": 3}, "shares_of_the_lowest_empty_state_percent": {"La 5d": 46, "Mo 4d": 24, "La 4f": 17, "O 2p": 5, "the rest": 9}}, "ground_state": {"method": "r²SCAN+U", "program": "our DFT code", "energy_above_hull_meV_per_atom": 45, "magnetic_order": "antiferromagnetic", "kind_of_order_is_decided_in_this_method": false}, "notes_on_the_results": {"notes": ["The remaining notes are on the crystal's structure and ground state.", "The magnetic order is undecided, since the lowest states are too close to rank with confidence."]}, "run_times": {"this_property": ["Our DFT code, r²SCAN+U single point with density of states (40 atoms, 36 k-points, 288-point k-mesh for the density of states, spin-polarised): 8.8 min on 16 vCPUs (AMD EPYC)."]}}